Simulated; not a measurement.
{"material": "amorphous Sn₆₂In₃₈ oxide", "family": "amorphous oxide semiconductors", "design": {"base": "In", "second": "Sn", "second_percent": 62, "third": null, "third_percent": 0, "fourth": null, "fourth_percent": 0}, "nominal_atomic_percent": {"In": 13.52, "O": 64.41, "Sn": 22.06}, "method": "One cell of this glass, which learned potentials quenched from the melt and DFT then relaxed. One cell's values scatter about the glass's. Springs kept the hot anions from pairing. So fast a quench leaves more disorder than a real glass has, and the composition may really crystallise or unmix. VASP then calculated the cells in r²SCAN+rVV10 at one k-point, without spin. A cell counts as relaxed if no force is over 0.15 eV/Å. A learned potential proposes how the ions follow a strain or a field, and directions in which it slides are pinned. That can leave one cell's modulus a fifth too high. The moduli are Voigt's averages, an upper bound. Neighbours are counted within 1.32 times the cation's usual distance to its three nearest anions, and their means are over the cations. The mean bond length averages each kind of bond's median. The formation energy is from the elements' crystals and molecules, whose runs had their own cutoff and k-meshes, with no correction. The electrons' responses are plain r²SCAN's. ε∞ is from our DFT code, by perturbation theory on a 3×3×3 mesh, with the cells as VASP had relaxed them. The ions' part of κ is VASP's, with Born charges from a finite field at one k-point. The spectrum is VASP's, of independent electrons on a 3×3×3 mesh, with the empty bands raised by HSE06's shift. Tauc's line is fitted where α is 30,000 to 200,000 per cm, and no gap is given where it ends well below the cells' lowest transitions. The index is at 633 nm, from our DFT code's ε∞, with that spectrum's dispersion.", "check_against_measurements": {"summary": "Against measurements on dense films and bulk glasses of oxides and oxynitrides, this method's mean error, and its root-mean-square error in a change, were: density 1% low and 5% (45 cases); Young's modulus 18% low and 21% (29 cases); index 1% high and 3% (34 cases); dielectric constant κ 3% low and 37% (76 cases); Tauc gap 13% low and 23% (31 cases, and 1 with no value). Over amorphous materials of all sorts, they were 1% high and 2% for 50 bond lengths, and 1% high and 13% for 53 coordination numbers. No formation energy or thermal conductivity was compared. Those cases had ε∞ from VASP's finite field at one k-point, so the index and κ with our DFT code's ε∞ haven't been compared with measurements.", "properties": {"density": {"bar": "met", "least_change_taken_as_resolved": "12%"}, "Young's modulus": {"bar": "missed, with an error in a change of 21% (23% among films), against a bar of 11% and 64% for predicting no change", "least_change_taken_as_resolved": "26%"}, "refractive index": {"bar": "missed, with an error in a change of 4.1% among films, against a bar of 3.5% and 19% for predicting no change", "least_change_taken_as_resolved": "7%"}, "dielectric constant κ": {"bar": "missed, with an error in a change of 37% (45% among films), against a bar of 15% and 90% for predicting no change", "least_change_taken_as_resolved": "57%"}, "mean bond length": {"bar": "missed, with an error in a change of 2.7% among films, against a bar of 2% and 22% for predicting no change", "least_change_taken_as_resolved": "4%"}, "mean coordination number": {"bar": "missed, with an error in a change of 13% (15% among films), against a bar of 10% and 69% for predicting no change", "least_change_taken_as_resolved": "17%"}}}, "atoms_in_the_cell": {"In": 14, "O": 67, "Sn": 23}, "density_g_per_cm3": 6.698, "youngs_modulus_gpa": 113.033, "mean_coordination": 5.676, "mean_bond_length_angstrom": 2.091, "formation_energy_ev_per_atom": -1.762, "static_dielectric_constant": 16.067, "refractive_index": 2.183, "tauc_gap_ev": 1.979, "bulk_modulus_gpa": 112.713, "shear_modulus_gpa": 42.402, "electronic_dielectric_constant": 4.451, "hse06_gap_between_levels_at_gamma_ev": 1.883, "failures": [], "structure_from_the_learned_potential": {"cubic_cell_side_angstrom": 11.051, "positions_angstrom": {"In": [[3.816, 3.05, 9.501], [1.843, 0.386, 9.796], [0.42, 6.982, 6.735], [5.254, 6.463, 2.998], [9.566, 10.891, 8.764], [2.343, 5.237, 3.62], [8.145, 5.216, 3.842], [10.962, 10.801, 1.234], [0.531, 2.644, 2.539], [9.797, 2.703, 10.508], [9.613, 2.484, 5.547], [7.301, 2.601, 8.324], [1.588, 5.319, 0.018], [8.151, 5.944, 0.471]], "O": [[4.539, 3.371, 5.552], [6.912, 1.81, 4.346], [5.444, 7.885, 9.805], [1.578, 0.81, 2.196], [7.104, 6.937, 2.24], [5.136, 8.181, 4.193], [6.078, 10.536, 8.862], [8.454, 9.053, 9.185], [3.758, 5.995, 5.413], [0.428, 3.962, 10.055], [8.512, 1.439, 6.954], [8.338, 3.894, 0.187], [0.68, 10.924, 4.447], [2.784, 9.534, 10.401], [9.287, 7.158, 6.591], [8.911, 6.316, 9.454], [0.057, 1.428, 9.109], [3.523, 1.164, 8.774], [0.38, 7.842, 8.659], [8.707, 10.898, 4.72], [0.441, 2.049, 6.448], [0.491, 9.023, 2.122], [5.767, 7.2, 7.035], [4.202, 4.706, 2.985], [7.098, 4.547, 7.485], [3.609, 9.913, 2.15], [4.813, 2.621, 1.628], [2.877, 0.793, 6.175], [9.501, 5.537, 2.322], [8.278, 1.126, 9.765], [6.879, 3.914, 2.668], [6.323, 5.47, 4.76], [2.528, 1.911, 11.024], [9.092, 4.472, 5.551], [5.331, 10.543, 5.69], [7.542, 9.495, 6.632], [9.002, 10.47, 1.907], [9.103, 8.147, 3.662], [6.603, 9.487, 0.551], [3.511, 4.518, 10.915], [1.683, 10.258, 8.046], [4.328, 7.207, 1.098], [4.19, 1.143, 3.542], [7.237, 1.455, 1.247], [3.026, 9.39, 4.915], [4.17, 9.183, 7.668], [2.364, 3.469, 7.758], [9.677, 2.242, 3.53], [0.196, 8.539, 5.397], [5.898, 1.539, 7.127], [1.215, 4.525, 1.96], [4.659, 4.843, 8.453], [11.024, 5.073, 7.28], [2.387, 7.501, 6.994], [9.063, 7.898, 0.837], [10.201, 10.291, 6.933], [1.234, 7.001, 3.499], [4.701, 0.113, 0.201], [1.648, 3.421, 4.393], [6.647, 10.306, 3.157], [6.183, 5.256, 0.081], [5.945, 2.409, 10.014], [2.742, 6.755, 9.792], [0.216, 6.859, 0.323], [9.347, 3.481, 8.429], [10.777, 9.977, 10.348], [10.372, 1.713, 1.095]], "Sn": [[1.383, 9.131, 3.869], [4.098, 7.924, 5.974], [3.484, 1.062, 1.557], [2.351, 8.429, 8.772], [6.484, 3.342, 0.739], [8.958, 5.351, 7.525], [2.65, 2.731, 5.932], [8.188, 0.912, 2.959], [5.368, 5.161, 6.538], [7.128, 0.4, 5.9], [4.596, 6.069, 10.211], [0.403, 3.302, 8.182], [4.506, 9.089, 0.418], [6.605, 8.649, 8.304], [10.619, 7.178, 2.227], [7.755, 8.872, 2.176], [6.619, 0.32, 10.687], [0.948, 11.025, 6.375], [4.467, 0.124, 7.46], [9.244, 9.014, 5.558], [4.72, 10.178, 3.816], [10.029, 7.983, 10.038], [5.287, 3.015, 3.629]]}}, "structure_relaxed_by_dft": {"cubic_cell_side_angstrom": 11.028, "positions_angstrom": {"In": [[3.803, 3.037, 9.488], [1.821, 0.369, 9.776], [0.419, 6.987, 6.686], [5.241, 6.437, 2.998], [9.547, 10.884, 8.719], [2.343, 5.237, 3.627], [8.139, 5.221, 3.831], [10.913, 10.795, 1.222], [0.514, 2.656, 2.543], [9.782, 2.696, 10.48], [9.607, 2.486, 5.554], [7.284, 2.592, 8.319], [1.598, 5.313, 0.033], [8.143, 5.93, 0.467]], "O": [[4.533, 3.36, 5.548], [6.887, 1.8, 4.341], [5.42, 7.865, 9.787], [1.557, 0.823, 2.183], [7.085, 6.911, 2.229], [5.105, 8.161, 4.182], [6.046, 10.505, 8.861], [8.439, 9.044, 9.17], [3.75, 5.978, 5.388], [0.428, 3.971, 10.04], [8.508, 1.418, 6.955], [8.32, 3.883, 0.177], [0.712, 10.926, 4.402], [2.766, 9.501, 10.392], [9.262, 7.157, 6.569], [8.888, 6.311, 9.421], [0.061, 1.438, 9.087], [3.514, 1.141, 8.778], [0.374, 7.831, 8.621], [8.687, 10.869, 4.694], [0.459, 2.033, 6.44], [0.452, 9.026, 2.105], [5.764, 7.179, 7.017], [4.188, 4.68, 2.984], [7.087, 4.534, 7.473], [3.522, 9.843, 2.192], [4.795, 2.618, 1.627], [2.892, 0.788, 6.16], [9.504, 5.521, 2.315], [8.259, 1.113, 9.758], [6.873, 3.908, 2.664], [6.316, 5.44, 4.753], [2.499, 1.913, 10.997], [9.086, 4.475, 5.539], [5.322, 10.517, 5.682], [7.531, 9.476, 6.621], [8.961, 10.452, 1.89], [9.069, 8.115, 3.649], [6.574, 9.445, 0.55], [3.514, 4.499, 10.913], [1.694, 10.225, 8.012], [4.295, 7.176, 1.117], [4.165, 1.142, 3.541], [7.208, 1.453, 1.25], [3.015, 9.386, 4.949], [4.162, 9.152, 7.658], [2.38, 3.461, 7.745], [9.644, 2.26, 3.535], [0.214, 8.526, 5.316], [5.888, 1.535, 7.126], [1.211, 4.53, 1.969], [4.649, 4.829, 8.439], [11.02, 5.075, 7.259], [2.391, 7.447, 6.987], [9.047, 7.888, 0.829], [10.202, 10.252, 6.9], [1.292, 7.02, 3.432], [4.68, 0.094, 0.262], [1.64, 3.416, 4.385], [6.61, 10.277, 3.139], [6.176, 5.249, 0.073], [5.919, 2.388, 10.001], [2.734, 6.736, 9.778], [0.23, 6.858, 0.315], [9.337, 3.475, 8.396], [10.777, 9.974, 10.313], [10.315, 1.725, 1.115]], "Sn": [[1.44, 9.146, 3.795], [4.089, 7.904, 5.968], [3.453, 1.083, 1.558], [2.345, 8.401, 8.749], [6.465, 3.338, 0.737], [8.947, 5.346, 7.506], [2.646, 2.717, 5.917], [8.171, 0.923, 2.952], [5.36, 5.146, 6.527], [7.116, 0.395, 5.894], [4.587, 6.05, 10.189], [0.42, 3.312, 8.167], [4.469, 9.052, 0.439], [6.6, 8.624, 8.294], [10.61, 7.169, 2.218], [7.729, 8.847, 2.169], [6.593, 0.31, 10.678], [0.971, 10.98, 6.331], [4.461, 0.117, 7.454], [9.234, 8.996, 5.528], [4.697, 10.162, 3.817], [10.015, 7.976, 10.011], [5.281, 3.011, 3.629]]}}, "run_times": ["melt and quench on the learned potential PET-MAD-S 1.6, 3 runs (101 to 104 atoms): 3,300 to 8,078 s each on 16 vCPUs (AMD EPYC).", "melt and quench on the learned potential PET-MAD-S 1.6, 3 runs (101 to 104 atoms): 8,531 to 8,857 s each on 4 vCPUs (AMD EPYC).", "r²SCAN response to a field in our DFT code, 4 runs (101 to 104 atoms): 28 to 32 s each on one H100."]}